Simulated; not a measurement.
{"formula": "Ba4SrAu2O8", "space_group": "I4/mmm", "property": "elastic stiffness", "method": {"name": "r²SCAN, from the stresses under strains of about 1% with the atoms relaxed, at 0 K", "program": "dft", "known_error": "In our tests of r²SCAN on semiconductors and insulators without moments, the bulk modulus was typically 6% from the measured one (167 crystals), and the shear modulus 4%, mostly too high (57)."}, "notes": ["The constants are the independent ones, in Voigt's notation, with x along a and y in the plane of a and b.", "The first three moduli are a polycrystal's, as Hill's means of Reuss's and Voigt's bounds, and they give the sound speeds and the Debye temperature. The hydrostatic bulk modulus is a single crystal's, in the limit of zero pressure. The minimum conductivity is Cahill's estimate of what vibrations alone would carry in the same solid fully disordered, at high temperature, and isn't the crystal's.", "An elastically stable crystal can still have unstable vibrations.", "The values leave out spin–orbit coupling.", "The remaining notes are on the crystal's structure and ground state.", "In our tests on compounds of Rh, Ir, Pd, Pt or Au with oxygen or a halogen, the gap in r²SCAN was typically 30 to 50% narrower than HSE06's, which may itself be too wide."], "caution": "Some of these results are doubtful; see the notes after them.", "structure": {"cell": {"a": 8.555, "c": 6.987}, "sites": [["Ba", "8h", 0.2773, 0.2773, 0], ["Sr", "2a", 0, 0, 0], ["Au", "4d", 0, 0.5, 0.25], ["O", "16n", 0, 0.2614, 0.231]], "relaxed_in": "r²SCAN", "starting_structure": "a calculated one, made by putting other elements into a structure from the Materials Project or the Crystallography Open Database and relaxing it with the learned potential PET-OMat"}, "values": {"bulk_modulus_GPa": 88.8, "shear_modulus_GPa": 31.1, "young_modulus_GPa": 83.6, "poisson_ratio": 0.34, "elastically_stable": true, "elastic_constants_GPa": {"C11": 121, "C12": 106, "C13": 43.5, "C33": 171, "C44": 30.1, "C66": 67.3}, "density_g_per_cm3": 7.53, "hydrostatic_bulk_modulus_GPa": 88.8, "bulk_modulus_bounds_GPa": [88.8, 88.9], "shear_modulus_bounds_GPa": [22.0, 40.2], "universal_anisotropy_index": 4.1, "bulk_over_shear_modulus": 2.85, "young_moduli_along_x_y_z_GPa": [28.5, 28.5, 155], "linear_compressibilities_along_x_y_z_per_TPa": [3.64, 3.64, 3.99], "longitudinal_sound_speed_km_per_s": 4.16, "transverse_sound_speed_km_per_s": 2.03, "mean_sound_speed_km_per_s": 2.28, "debye_temperature_K": 264, "minimum_lattice_thermal_conductivity_W_per_m_K": 0.69}, "ground_state": {"method": "r²SCAN", "program": "dft", "energy_above_hull_meV_per_atom": 37, "magnetic_order": "none"}, "notes_on_the_results": {"notes": ["The crystal is so anisotropic that its polycrystal's shear modulus, and what follows from that, is only a rough guide."]}, "run_times": {"this_property": ["r²SCAN relaxation in a fixed cell for the elastic constants, 5 runs (15 atoms, 5×5×5 k-mesh): from 9 s to 30 s (both of those: 4 steps) on 16 vCPUs, summing to 76 s."]}}